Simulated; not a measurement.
{"formula": "Pt2AgZn", "space_group": "R-3m", "property": "relaxed structure and formation energy", "method": {"name": "r²SCAN", "program": "our DFT code", "known_error": "On alloys and other crystals with few anions or none in our tests, it missed measured formation enthalpies by 0.05 eV per atom and volumes by 1.5% on average. Its competing phases and elements may have used any of our builds. Put on one zero, their energies agreed within 0.13 meV per atom in nine of ten, but about one magnetic run in fifty ended in another state."}, "notes": ["A learned potential took the relaxation's first steps, and DFT finished it. No distortion of lower symmetry was looked for, except any that an order of spins or orbitals brings, so the crystal may be unstable against one.", "The values with spin–orbit coupling rest on a further run, with no atom moved. All the others leave it out. In our tests on six compounds, our DFT code and VASP differed by 0.01 eV per atom on average in the coupling's effect on the formation energy.", "The hull is built from a list of measured and predicted phases of these elements, in the same method. Most of those were relaxed by a learned potential and then loosely by DFT, which in a few left the potential's cell as it was.", "In our tests the cohesive energies of 22 transition metals missed by 0.4 eV per atom on average, and a compound carries its elements' errors in proportion.", "The states at the Fermi level are averaged over about 0.1 eV.", "The formation energy is relative to fcc Pt, fcc Ag and hcp Zn.", "Our list of phases has no other structure of this formula, so none was compared."], "structure": {"cell": {"a": 2.824, "c": 26.533}, "sites": [["Pt", "6c", 0, 0, 0.2431], ["Ag", "3a", 0, 0, 0], ["Zn", "3b", 0, 0, 0.5]], "relaxed_in": "r²SCAN", "before_relaxation": {"source": "a calculated one from the Alexandria database", "space_group": "R-3m", "cell": {"a": 2.843, "c": 26.882}, "sites": [["Pt", "6c", 0, 0, 0.2435], ["Ag", "3a", 0, 0, 0], ["Zn", "3b", 0, 0, 0.5]]}}, "values": {"formation_energy_eV_per_atom": -0.3, "energy_above_hull_meV_per_atom": 57, "cohesive_energy_eV_per_atom": 4.23, "band_gap_eV": 0.0, "states_at_fermi_level_per_eV_per_atom": 0.43, "unenhanced_sommerfeld_coefficient_mJ_per_K2_per_mol_of_atoms": 1.01, "density_g_per_cm3": 15.31, "volume_Å3_per_atom": 15.27, "magnetic_order": "none", "formation_energy_with_spin_orbit_eV_per_atom": -0.275, "band_gap_with_spin_orbit_eV": 0.0, "states_at_fermi_level_with_spin_orbit_per_eV_per_atom": 0.46, "dimensions_of_bonding": 3, "is_polar": false, "nearest_neighbours_Å": {"Pt–Zn": 2.6, "Ag–Ag": 2.82}, "neighbours": {"Pt": "3 Zn at 2.60 Å, 6 Pt at 2.82 Å and 3 Ag at 2.90 Å [cuboctahedron]", "Ag": "6 Ag at 2.82 Å and 6 Pt at 2.90 Å [cuboctahedron]", "Zn": "6 Pt at 2.60 Å and 6 Zn at 2.82 Å [cuboctahedron]"}, "lowest_mixture_of_other_formulas": [{"formula": "PtAg", "space_group": "R-3m", "share_of_atoms": 0.5, "formation_energy_eV_per_atom": -0.082, "structure_is_from": "the Materials Project"}, {"formula": "PtZn", "space_group": "P4/mmm", "share_of_atoms": 0.5, "formation_energy_eV_per_atom": -0.632, "structure_is_from": "the Materials Project"}], "energy_above_that_mixture_meV_per_atom": 57}, "notes_on_the_results": {"notes": ["No lower state came from starting with parallel spins."]}, "run_times": {"relaxation_and_ground_state": ["The learned potential PET-MAD, first guess at the structure, which DFT may not use (4 atoms): 10 s on 4 vCPUs (AMD EPYC).", "Our DFT code, r²SCAN single point, 4 runs (4 atoms): from 6 s (169 k-points, spin-polarised) to 11 s (675 k-points, spin-polarised, light settings) on 4 vCPUs (AMD EPYC), summing to 33 s.", "Our DFT code, r²SCAN relaxation (4 atoms, 675 k-points, 5 steps): 12 s on 4 vCPUs (AMD EPYC).", "Our DFT code, r²SCAN relaxation (4 atoms, 3,456 k-points, 4 steps): 8 s on 16 vCPUs (AMD EPYC).", "Our DFT code, r²SCAN single point with band energies (4 atoms, 784 k-points, bands at 338 k-points): 9 s on 4 vCPUs (AMD EPYC).", "Our DFT code, r²SCAN single point with density of states (4 atoms, 2,646 k-points): 15 s on 4 vCPUs (AMD EPYC).", "Our DFT code, r²SCAN+SOC single point with density of states (4 atoms, 2,646 k-points): 15 s on 16 vCPUs (AMD EPYC).", "Together these used 11 vCPU-minutes."]}}